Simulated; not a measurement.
{"formula": "KCl", "space_group": "Fm-3m", "property": "sound speeds, the Debye temperature, and rough estimates of the thermal conductivity", "method": {"name": "Christoffel's equation for sound, starting from the crystal as relaxed in BLYP", "program": "dft", "run_in": "BLYP", "by_quantity": ["Debye temperature, longitudinal speed of sound, transverse speed of sound: BLYP, from the elastic constants"], "in_general": "The elastic constants, from strained cells in the ground state's own method, give the speeds and the Debye temperature. Cahill's model gives the conductivity of a glass, and Slack's formula a rough one for the crystal, with no scattering calculated and the anharmonicity guessed from Poisson's ratio. In our test on 51 measured crystals, with r²SCAN's elastic constants, Slack's was typically off by a factor of 2.6, either way. The ground state's own program gives the stresses. Our own scripts fit the elastic constants to them, and apply the published formulas."}, "structure": {"cell": {"a": 6.469}, "sites": [["K", "4a", 0, 0, 0], ["Cl", "4b", 0.5, 0.5, 0.5]], "relaxed_in": "BLYP", "starting_structure": "a measured one from the Crystallography Open Database"}, "values": {"longitudinal_sound_speed_of_a_polycrystal_in_km/s": 3.82, "shear_sound_speed_of_a_polycrystal_in_km/s": 2.21, "Debye_mean_of_the_sound_speeds_in_km/s": 2.43, "highest_sound_speed_in_any_direction_in_km/s": 4.2, "lowest_sound_speed_in_any_direction_in_km/s": 1.94, "acoustic_impedance_of_a_polycrystal_in_MRayl": 7.0, "Debye_temperature_from_the_elastic_constants_in_K": 223, "least_lattice_thermal_conductivity_at_300_K_by_Cahill's_model_in_W/(m_K)": 0.42, "lattice_thermal_conductivity_at_300_K_by_Slack's_formula_in_W/(m_K)": 4.0}, "notes_on_the_results": {"notes": ["Sound, from the elastic constants by the DFT code's BLYP: in a polycrystal 3.82 km/s lengthwise and 2.21 in shear, from a bulk modulus of 14.9 GPa, a shear modulus of 8.9 GPa and a density of 1.83 g/cm³. Its acoustic impedance is 7.0 MRayl.", "The three waves' speeds in km/s are 4.20, 1.94 and 1.94 along a. Over all directions they range from 1.94 to 4.20.", "Debye temperature: 223 K, from a mean speed of 2.43 km/s, which is over the single crystal's directions and weights the slowest waves most.", "Cahill's model gives 0.42 W/(m K) at 300 K for the conductivity that its lattice would have as a glass, which is roughly the least that it could have.", "Slack's formula gives 4 W/(m K) at 300 K, for 2 atoms in the primitive cell and a Grüneisen parameter of 1.50, which is only guessed from Poisson's ratio, 0.25. No scattering of phonons was calculated."]}, "run_times": {"this_calculation": ["BLYP relaxation in a fixed cell for the elastic constants, 2 runs (2 atoms, 7×7×7 k-mesh, 1 step): 4 s each on 4 vCPUs (Intel Xeon)."]}}